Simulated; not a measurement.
{"formula": "CsB3O5", "space_group": "P2_12_12_1", "property": "relaxed structure and ground state", "method": {"name": "rev-vdW-DF2", "program": "VASP 6.6.1", "in_general": "The crystal is relaxed with density functional theory in VASP, a plane-wave PAW code, using rev-vdW-DF2, a nonlocal van der Waals functional, with spin. DFT starts from a learned potential's guess (PET-MAD or PET-OMat) where that lies near the starting structure, and from the starting structure too where the guess goes far. A few collinear magnetic orders are tried wherever a moment survives, and the relaxation keeps the starting symmetry unless such an order lowers it. All this is at 0 K, for perfectly ordered crystals, without zero-point energy, spin–orbit coupling or a Hubbard U. VASP gives the energies, forces and stresses, and our own optimiser moves the atoms and the cell, with the stress corrected for the finite cutoff."}, "values": {"volume_Å3_per_atom": 13.48, "density_g_per_cm3": 3.36, "formation_energy_eV_per_atom": -2.531, "band_gap_eV": 5.41, "least_direct_gap_eV": 5.41, "magnetic_order": "none"}, "structure": {"cell": {"a": 6.202, "b": 8.524, "c": 9.179}, "sites": [["Cs", "4a", 0.0203, 0.2394, 0.1288], ["B", "4a", 0.0295, 0.9247, 0.8077], ["B", "4a", 0.0815, 0.1475, 0.6483], ["B", "4a", 0.2275, 0.6282, 0.032], ["O", "4a", 0.0352, 0.7707, 0.7686], ["O", "4a", 0.0739, 0.5622, 0.9458], ["O", "4a", 0.1289, 0.4792, 0.5958], ["O", "4a", 0.1733, 0.03, 0.7485], ["O", "4a", 0.2602, 0.2154, 0.5626]], "relaxed_in": "rev-vdW-DF2", "starting_structure": "a measured one from the Crystallography Open Database", "before_relaxation": {"space_group": "P2_12_12_1", "cell": {"a": 6.213, "b": 8.521, "c": 9.17}, "sites": [["Cs", "4a", 0.0196, 0.2412, 0.1293], ["B", "4a", 0.0288, 0.9247, 0.8051], ["B", "4a", 0.0755, 0.149, 0.6477], ["B", "4a", 0.2342, 0.629, 0.0306], ["O", "4a", 0.0376, 0.772, 0.7672], ["O", "4a", 0.0857, 0.5656, 0.9435], ["O", "4a", 0.127, 0.4786, 0.5974], ["O", "4a", 0.1679, 0.0306, 0.7449], ["O", "4a", 0.248, 0.2147, 0.5589]]}}, "measured": ["Measured at an unlisted temperature: a = 6.213 Å, b = 8.521 Å and c = 9.170 Å (Krogh-Moe, Acta Crystallographica B, 1974; COD 2105428). The relaxed volume is the same. In the measured cell, the relaxed fractional coordinates put every atom within 0.09 Å of its measured place."], "notes_on_the_results": {"notes": ["Relaxed CsB₃O₅: space group P2_12_12_1, 36 atoms in the primitive cell, 13.48 Å³ per atom, 3.36 g/cm³", "Neighbours: Cs has 9 O at 3.04 to 3.68 Å [1 more O at 3.84 Å]. B1 and B3 have 3 O at 1.36 to 1.40 Å. B2 has 4 O (1 at 1.47, 2 at 1.48 and 1 at 1.49 Å). O1 has 2 B at 1.36 and 1.49 Å (122° apart) and 3 Cs (1 at 3.04, 1 at 3.67 and 1 at 3.68 Å). O2 and O5 have 2 B at 1.36 to 1.48 Å (122 to 126° apart) and 1 Cs at 3.24 to 3.28 Å. O3 and O4 have 2 B at 1.38 to 1.47 Å (116 to 119° apart) and 2 Cs at 3.12 to 3.25 Å. The shortest Cs–B distance is 3.53 Å and Cs–Cs 3.90 Å.", "Formation energy: −2.531 eV per atom, from bcc Cs (space group Im-3m), α-rhombohedral B (space group R-3m) and O₂ molecules.", "Magnetism: no moments survive from a start with parallel spins.", "Band gap (rev-vdW-DF2): 5.41 eV, direct, at Γ."]}, "run_times": {"this_calculation": ["The learned potential PET-MAD, first guess at the structure, which DFT may not use (36 atoms): 16 s on 4 vCPUs (Intel Xeon).", "VASP, rev-vdW-DF2 single point, 2 runs (36 atoms): 1.9 min (12 k-points, spin-polarised, light settings) and 3.9 min (54 k-points) on 32 vCPUs (AMD EPYC).", "The learned potential PET-OMat, finite-difference Hessian to precondition DFT's relaxation (36 atoms): 15 s on 4 vCPUs (Intel Xeon).", "VASP, rev-vdW-DF2 relaxation (36 atoms, 12 k-points, 4 steps): 5.6 min on 32 vCPUs (AMD EPYC).", "VASP, rev-vdW-DF2 single point with band energies (36 atoms, 24 k-points, bands at 61 k-points): 4.2 min on 32 vCPUs (AMD EPYC).", "Together these used 8.4 vCPU-hours."]}}